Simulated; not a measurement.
{"formula": "Ti2Mn5AlB2", "space_group": "P4/mbm", "property": "plasma frequency and Fermi velocity", "method": {"name": "r²SCAN", "program": "The DFT code and BoltzTraP2 26.3.1", "known_error": "In our tests on 28 metals, its plasma frequencies missed the measured ones by 13% in the median and were mostly too high, most of all in the magnets Fe and FeSn, at 1.7 and 2.6 times the measured."}, "notes": ["BoltzTraP2 interpolated the bands from 112 irreducible k-points. The sums over the Fermi surface are at 300 K, without spin–orbit coupling. The plasma frequency is Drude's, unscreened. All electrons are taken to have one mean free path λ, which isn't calculated. Correlations that make electrons heavier are left out.", "These are the figures of the magnetic order that is given, and can change much with that order.", "The remaining notes are on the crystal's structure and ground state.", "r²SCAN can give a metal moments that are too large, or that the real one lacks, and can choose the wrong order."], "caution": "The crystal's structure or ground state is in some doubt; see the notes after the results.", "structure": {"cell": {"a": 8.679, "c": 3.084}, "sites": [["Ti", "4g", 0.1712, 0.6712, 0], ["Mn", "2c", 0, 0.5, 0.5], ["Mn", "8j", 0.0687, 0.2203, 0.5], ["Al", "2a", 0, 0, 0], ["B", "4g", 0.3798, 0.8798, 0]], "relaxed_in": "r²SCAN", "starting_structure": "a calculated one from the Alexandria database"}, "values": {"plasma_frequency_eV": 2.45, "rms_fermi_velocity_1e5_m_per_s": 2.3, "resistivity_times_mean_free_path_1e-16_ohm_m2": 23.4, "lowest_plasma_frequency_eV": 1.35, "highest_plasma_frequency_eV": 3.78, "resistivity_times_mean_free_path_along_best_axis_1e-16_ohm_m2": 11.1, "resistivity_times_mean_free_path_along_worst_axis_1e-16_ohm_m2": 51.9, "spin_polarisation_of_current_percent": 28}, "ground_state": {"method": "r²SCAN", "program": "dft", "energy_above_hull_meV_per_atom": 74, "magnetic_order": "ferrimagnetic", "kind_of_order_is_decided_in_this_method": false}, "notes_on_the_results": {"notes": ["The plasma frequency is 1.35 eV in the ab plane and 3.78 along c, with a root mean square of 2.45.", "The resistivity times λ is 51.9 × 10⁻¹⁶ Ω m² in the ab plane and 11.1 along c, with a harmonic mean of 23.4.", "The mean plasma frequency is 1.96 eV for the majority spin and 1.46 eV for the minority spin, which add in squares. In these sums the two spins have 0.08 and 0.42 states per eV and atom, with root-mean-square velocities of 4.55 and 1.51 × 10⁵ m/s. With one relaxation time, the current's spin polarisation is 28%, in favour of the majority spin.", "The remaining notes are on the crystal's structure and ground state.", "The magnetic order is undecided, since the lowest states are too close to rank with confidence."]}, "run_times": {"this_property": ["r²SCAN single point with band energies, 3 runs (20 atoms, 352 k-points, spin-polarised): from 28 s (bands at 50 k-points) to 1.8 min (bands at 320 k-points) on 16 vCPUs (Intel Xeon), summing to 2.9 min.", "BoltzTraP2, band interpolation and Boltzmann transport, 2 runs (20 atoms): 4 s (24 bands, 50 irreducible k-points) and 4 s (23 bands, 112 irreducible k-points) on 4 vCPUs (AMD EPYC).", "Together these used 46 vCPU-minutes."]}}